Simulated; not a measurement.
{"material": "VRh₃ on c-BN(110)", "family": "contacts to nitride semiconductors", "design": {"semiconductor": "c-BN", "face": "(110)", "contact": "VRh3"}, "name": "VRh₃ on c-BN(110)", "semiconductor": "c-BN", "semiconductor_face": "(110)", "contact": "VRh3", "contact_structure": "relaxed from COD 1523066", "contact_space_group": "Pm-3m", "spin": "none, so any magnetic order is left out", "terminating_element": null, "segregated_element": null, "method": "Periodic cells of alternating semiconductor and contact, each with two interfaces and its own orientation of the contact, which takes the strain. The learned potential PET-MAD chose each cell's endings and arrangement. Our DFT code then relaxed all but the semiconductor's middle in r²SCAN (PAW, 480 eV). A barrier joins r²SCAN's Fermi level to the bulk's HSE06 band edges through the electrostatic potential in that middle, with spin–orbit coupling in the valence edge. It and the interface energy are means of the cell's two interfaces. The interface energy is against the bulk semiconductor and the strained contact, whose strain energy is the learned potential's, at the chemical potentials given, which are in the middle of any range that is left free, and against the pure element for any added atoms. That with no reservoir has each cell at the potentials that favour it least, of those that the two crystals allow. A relaxation has settled once its forces are under 0.12 eV/Å and the next step promises under 0.03 eV, or once they are under 0.35 eV/Å and two steps have gained under 0.03 eV.", "check_against_measurements": {"summary": "This method failed its comparison with measurements on such contacts. Against published electron barriers of 13 contacts on GaN and AlN, it was 1.16 eV off (root mean square), though studies of n-type and p-type layers differ by more than that among themselves. Within one study, the difference between two contacts was 1.00 eV off, which is worse than the 0.42 eV of predicting none. AlGaN₂, BN, most compounds and interface energies are unchecked. That comparison came before the search was made to favour stoichiometric faces, and a rerun of most of its cases was still worse than predicting none. The calculated gaps of GaN and AlN are 3.15 and 5.61 eV, against a measured 3.43 (Liu et al., MRS Proceedings) and 6.02 (Physical Review B 82, 075208, 2010). So these values are this method's, and aren't known to be a real contact's.", "properties": {}}, "notes": ["every interface is clean and at 0 K; the search lets the outer 3 to 4 Å of each crystal mix, which for a reactive metal can take up most or all of the contact, as that may be only 11 Å thick", "the search is short and can miss the lowest arrangement, and the barriers have no image lowering or band bending", "the k-mesh is shifted to leave out the zone's centre, so states at a band's very edge aren't sampled; a negative barrier means that the Fermi level lies in the band, and its size is rough", "VASP supplied the band edges' small steps from the k-mesh to the true extrema, and the spin–orbit shift", "in choosing the cells, any more or less N than a stoichiometric face has was priced at whichever end of the semiconductor's range of chemical potentials favours it least"], "electron_barrier_eV": 3.11, "hole_barrier_eV": 2.67, "hse06_band_gap_eV": 5.78, "interface_energy_J_per_m2": 3.67, "interface_energy_with_no_reservoir_J_per_m2": 3.98, "values_are": "means over the cells", "cells_without_a_result": 0, "barrier_standard_error_eV": 0.24, "barrier_standard_error_is": "from these cells' scatter", "chemical_potentials_against_the_elements_eV": {"B": -1.32, "N": -1.32, "V": -0.83, "Rh": -0.28}, "cells": [{"contact_face": "(100)", "contact_strains_percent": [1.6, -4.2], "area_angstrom2": 55.4, "formula": "B96N96Rh40V16", "electron_barrier_eV": 3.35, "hole_barrier_eV": 2.43, "interface_energy_J_per_m2": 3.73, "k_mesh": [4, 4, 1], "largest_force_eV_per_angstrom": 0.286, "relaxation_settled": true, "thickest_mixed_layer_angstrom": 0.0, "contact_atoms": 56, "contact_atoms_over_3.6_angstrom_from_the_semiconductors": 40, "structure_from_the_learned_potential": {"lattice_angstrom": [[0.0, 7.227, 0.0], [-7.665, 0.0, 0.0], [-1.29, -1.794, 34.322]], "species": ["Rh", "Rh", "Rh", "Rh", "Rh", "Rh", "Rh", "Rh", "V", "V", "V", "V", "Rh", "Rh", "Rh", "Rh", "B", "B", "N", "N", "N", "N", "N", "B", "N", "B", "B", "B", "N", "B", "B", "B", "N", "B", "N", "N", "N", "N", "B", "B", "N", "B", "N", "N", "B", "N", "B", "N", "B", "N", "B", "B", "N", "B", "B", "B", "N", "B", "N", "N", "N", "B", "B", "N", "B", "B", "N", "B", "N", "N", "B", "N", "B", "N", "B", "N", "N", "N", "N", "N", "N", "N", "B", "B", "B", "B", "B", "B", "N", "N", "N", "N", "N", "N", "B", "B", "B", "B", "B", "B", "N", "N", "N", "N", "N", "N", "B", "B", "B", "B", "B", "B", "N", "N", "N", "N", "N", "N", "B", "B", "B", "B", "B", "B", "N", "N", "N", "N", "N", "N", "B", "B", "B", "B", "B", "B", "N", "N", "N", "N", "N", "N", "B", "B", "B", "B", "B", "B", "N", "N", "N", "B", "N", "B", "N", "N", "B", "B", "B", "B", "B", "N", "N", "B", "N", "N", "B", "B", "B", "N", "B", "N", "B", "B", "B", "N", "N", "B", "N", "B", "B", "N", "N", "N", "B", "B", "N", "N", "N", "N", "B", "B", "B", "B", "N", "N", "B", "B", "B", "B", "N", "N", "N", "N", "N", "N", "B", "B", "Rh", "Rh", "Rh", "Rh", "V", "V", "V", "V", "Rh", "Rh", "Rh", "Rh", "Rh", "Rh", "Rh", "Rh", "V", "V", "V", "V", "Rh", "Rh", "Rh", "Rh", "Rh", "Rh", "Rh", "Rh", "Rh", "Rh", "Rh", "Rh", "V", "V", "V", "V", "Rh", "Rh", "Rh", "Rh"], "cartesian_positions_angstrom": [[-6.38, 2.415, -13.368], [-6.38, 6.028, -13.369], [-4.442, 0.61, -13.334], [-4.442, 4.223, -13.333], [-0.651, 4.223, -13.33], [-0.651, 0.61, -13.329], [-2.547, 2.409, -13.17], [-2.547, 6.022, -13.17], [-4.562, 2.448, -11.522], [-0.532, 2.447, -11.519], [-4.563, 6.063, -11.522], [-0.532, 6.06, -11.52], [-6.379, 0.688, -11.504], [-6.378, 4.301, -11.504], [-2.557, 0.619, -11.168], [-2.557, 4.233, -11.168], [-6.388, 1.824, -9.577], [-6.392, 5.436, -9.574], [-0.029, 2.63, -9.561], [-5.085, 2.634, -9.564], [-5.088, 6.248, -9.564], [-0.029, 6.252, -9.562], [-2.558, 6.368, -9.49], [-1.349, 1.853, -9.477], [-2.556, 2.757, -9.49], [-1.346, 5.468, -9.479], [-3.769, 5.468, -9.476], [-3.766, 1.855, -9.473], [-6.383, 0.868, -8.34], [-5.094, 3.598, -8.323], [-0.003, 3.599, -8.325], [-5.097, -0.012, -8.325], [-6.381, 4.478, -8.338], [-0.005, -0.009, -8.323], [-1.277, 0.888, -8.279], [-3.818, 4.499, -8.281], [-3.821, 0.883, -8.278], [-1.281, 4.497, -8.284], [-2.546, 0.014, -8.252], [-2.549, 3.623, -8.248], [-5.105, 2.699, -7.03], [-6.381, 1.804, -7.032], [-7.661, 6.315, -7.029], [-7.662, 2.697, -7.032], [-6.384, 5.412, -7.03], [-5.11, 6.311, -7.035], [-3.831, 1.805, -6.998], [-2.553, 6.319, -6.998], [-3.832, 5.419, -7.0], [-2.554, 2.702, -6.999], [-1.272, 5.415, -7.0], [-1.273, 1.805, -6.998], [-6.39, 4.505, -5.76], [-5.107, 3.606, -5.748], [-7.661, -0.005, -5.745], [-5.112, -0.014, -5.75], [-6.384, 0.897, -5.754], [-7.663, 3.602, -5.748], [-3.839, 0.893, -5.738], [-1.272, 0.898, -5.735], [-3.83, 4.512, -5.737], [-2.553, -0.003, -5.73], [-2.55, 3.607, -5.734], [-1.271, 4.509, -5.736], [-6.381, 5.416, -4.472], [-6.382, 1.803, -4.465], [-5.105, 2.702, -4.472], [-3.828, 1.799, -4.462], [-5.105, 6.321, -4.469], [-7.658, 6.322, -4.473], [-1.271, 1.803, -4.458], [-7.659, 2.702, -4.473], [-3.832, 5.416, -4.46], [-2.554, 6.318, -4.465], [-1.27, 5.42, -4.464], [-2.552, 2.705, -4.466], [-1.278, 4.517, -3.194], [-1.278, 0.903, -3.194], [-6.387, 4.517, -3.194], [-6.387, 0.903, -3.194], [-3.832, 4.517, -3.194], [-3.832, 0.903, -3.194], [0.0, 0.0, -3.194], [0.0, 3.613, -3.194], [-5.11, 0.0, -3.194], [-5.11, 3.613, -3.194], [-2.555, 0.0, -3.194], [-2.555, 3.613, -3.194], [0.0, 6.323, -1.916], [0.0, 2.71, -1.916], [-5.11, 6.323, -1.916], [-5.11, 2.71, -1.916], [-2.555, 6.323, -1.916], [-2.555, 2.71, -1.916], [-6.387, 1.807, -1.916], [-6.387, 5.42, -1.916], [-3.832, 1.807, -1.916], [-3.832, 5.42, -1.916], [-1.278, 1.807, -1.916], [-1.278, 5.42, -1.916], [-6.387, 0.903, -0.639], [-6.387, 4.517, -0.639], [-3.832, 0.903, -0.639], [-3.832, 4.517, -0.639], [-1.278, 0.903, -0.639], [-1.278, 4.517, -0.639], [-5.11, 3.613, -0.639], [-5.11, 7.227, -0.639], [-2.555, 3.613, -0.639], [-2.555, 7.227, -0.639], [0.0, 3.613, -0.639], [0.0, 7.227, -0.639], [-5.11, 2.71, 0.639], [-5.11, 6.323, 0.639], [-2.555, 2.71, 0.639], [-2.555, 6.323, 0.639], [-7.665, 2.71, 0.639], [-7.665, 6.323, 0.639], [-3.832, 5.42, 0.639], [-3.832, 1.807, 0.639], [-1.278, 5.42, 0.639], [-1.278, 1.807, 0.639], [-6.387, 5.42, 0.639], [-6.387, 1.807, 0.639], [-3.832, 4.517, 1.916], [-3.832, 0.903, 1.916], [-1.278, 4.517, 1.916], [-1.278, 0.903, 1.916], [-6.387, 4.517, 1.916], [-6.387, 0.903, 1.916], [-2.555, 0.0, 1.916], [-2.555, 3.613, 1.916], [0.0, 0.0, 1.916], [0.0, 3.613, 1.916], [-5.11, 0.0, 1.916], [-5.11, 3.613, 1.916], [-2.555, 6.323, 3.194], [-2.555, 2.71, 3.194], [0.0, 6.323, 3.194], [0.0, 2.71, 3.194], [-5.11, 6.323, 3.194], [-5.11, 2.71, 3.194], [-1.278, 1.807, 3.194], [-1.278, 5.42, 3.194], [-6.387, 1.807, 3.194], [-6.387, 5.42, 3.194], [-3.832, 1.807, 3.194], [-3.832, 5.42, 3.194], [-3.836, 0.898, 4.462], [-3.829, 4.513, 4.463], [-1.28, 0.899, 4.473], [-2.556, -0.002, 4.458], [-1.273, 4.509, 4.47], [-5.114, -0.0, 4.458], [-6.393, 0.899, 4.473], [-6.386, 4.51, 4.474], [-5.105, 3.61, 4.459], [-2.551, 3.61, 4.458], [0.004, 3.609, 4.469], [-7.667, -0.001, 4.468], [-3.837, 1.801, 5.729], [-2.559, 2.709, 5.738], [-5.124, 6.324, 5.736], [-3.838, 5.423, 5.726], [-2.555, 6.325, 5.739], [-5.113, 2.71, 5.737], [-1.276, 1.807, 5.745], [-1.285, 5.412, 5.744], [-6.39, 1.808, 5.743], [-0.001, 2.709, 5.755], [-6.396, 5.418, 5.744], [-7.676, 6.317, 5.755], [-2.553, 3.623, 6.994], [-5.12, 0.008, 6.995], [-2.558, 0.01, 6.998], [-3.831, 4.518, 6.994], [-3.841, 0.902, 6.998], [-5.11, 3.621, 6.992], [-6.396, 0.904, 7.029], [-7.665, 3.613, 7.028], [-7.673, 0.0, 7.033], [-1.278, 4.517, 7.035], [-1.284, 0.904, 7.028], [-6.388, 4.514, 7.027], [-3.842, 5.441, 8.245], [-3.836, 1.833, 8.242], [-2.576, 6.319, 8.279], [-2.564, 2.709, 8.277], [-5.107, 2.706, 8.274], [-5.11, 6.319, 8.277], [-1.3, 5.42, 8.332], [-6.38, 1.808, 8.325], [-6.385, 5.416, 8.327], [-1.288, 1.802, 8.329], [-7.667, 2.686, 8.34], [-7.676, 6.292, 8.342], [-2.632, 3.676, 9.479], [-2.634, 0.06, 9.478], [-5.052, 3.668, 9.476], [-5.048, 0.061, 9.475], [-3.845, 4.577, 9.493], [-3.84, 0.969, 9.491], [-6.368, 4.45, 9.567], [-1.314, 0.834, 9.567], [-6.367, 0.842, 9.565], [-1.314, 4.454, 9.569], [-0.01, 3.64, 9.581], [-7.672, 0.025, 9.579], [-3.839, 2.439, 11.176], [-3.839, 6.052, 11.175], [-0.004, 2.506, 11.51], [-7.668, 6.12, 11.509], [-5.852, 0.652, 11.528], [-5.853, 4.263, 11.529], [-1.821, 4.266, 11.53], [-1.821, 0.65, 11.53], [-3.838, 4.226, 13.175], [-3.838, 0.612, 13.175], [-1.942, 2.427, 13.341], [-5.733, 6.04, 13.343], [-1.942, 6.04, 13.342], [-5.733, 2.426, 13.344], [-0.007, 4.234, 13.376], [-0.007, 0.621, 13.375], [-1.93, 0.63, 15.282], [-5.739, 0.629, 15.282], [-1.93, 4.242, 15.282], [-5.739, 4.243, 15.282], [-3.839, 2.437, 15.212], [-0.007, 2.423, 15.261], [-3.839, 6.05, 15.212], [-0.006, 6.036, 15.261], [-1.922, 2.435, 17.165], [-5.75, 2.435, 17.165], [-1.922, 6.049, 17.165], [-5.75, 6.048, 17.166], [-3.836, 0.633, 17.166], [-7.669, 0.63, 17.165], [-3.836, 4.246, 17.166], [-7.669, 4.243, 17.165], [-1.931, 0.63, 19.046], [-5.739, 0.631, 19.046], [-1.931, 4.244, 19.046], [-5.739, 4.244, 19.046], [-3.838, 2.438, 19.117], [-0.006, 2.423, 19.068], [-3.838, 6.051, 19.117], [-0.007, 6.037, 19.068]]}, "structure_relaxed_in_r2scan": {"lattice_angstrom": [[0.0, 7.227, 0.0], [-7.665, 0.0, 0.0], [-1.284, -1.779, 34.266]], "species": ["Rh", "Rh", "Rh", "Rh", "Rh", "Rh", "Rh", "Rh", "V", "V", "V", "V", "Rh", "Rh", "Rh", "Rh", "B", "B", "N", "N", "N", "N", "N", "B", "N", "B", "B", "B", "N", "B", "B", "B", "N", "B", "N", "N", "N", "N", "B", "B", "N", "B", "N", "N", "B", "N", "B", "N", "B", "N", "B", "B", "N", "B", "B", "B", "N", "B", "N", "N", "N", "B", "B", "N", "B", "B", "N", "B", "N", "N", "B", "N", "B", "N", "B", "N", "N", "N", "N", "N", "N", "N", "B", "B", "B", "B", "B", "B", "N", "N", "N", "N", "N", "N", "B", "B", "B", "B", "B", "B", "N", "N", "N", "N", "N", "N", "B", "B", "B", "B", "B", "B", "N", "N", "N", "N", "N", "N", "B", "B", "B", "B", "B", "B", "N", "N", "N", "N", "N", "N", "B", "B", "B", "B", "B", "B", "N", "N", "N", "N", "N", "N", "B", "B", "B", "B", "B", "B", "N", "N", "N", "B", "N", "B", "N", "N", "B", "B", "B", "B", "B", "N", "N", "B", "N", "N", "B", "B", "B", "N", "B", "N", "B", "B", "B", "N", "N", "B", "N", "B", "B", "N", "N", "N", "B", "B", "N", "N", "N", "N", "B", "B", "B", "B", "N", "N", "B", "B", "B", "B", "N", "N", "N", "N", "N", "N", "B", "B", "Rh", "Rh", "Rh", "Rh", "V", "V", "V", "V", "Rh", "Rh", "Rh", "Rh", "Rh", "Rh", "Rh", "Rh", "V", "V", "V", "V", "Rh", "Rh", "Rh", "Rh", "Rh", "Rh", "Rh", "Rh", "Rh", "Rh", "Rh", "Rh", "V", "V", "V", "V", "Rh", "Rh", "Rh", "Rh"], "cartesian_positions_angstrom": [[-6.385, 2.354, -13.274], [-6.385, 5.968, -13.275], [-4.455, 0.565, -13.288], [-4.454, 4.178, -13.287], [-0.65, 4.177, -13.278], [-0.65, 0.564, -13.278], [-2.553, 2.363, -13.172], [-2.553, 5.976, -13.173], [-4.546, 2.417, -11.527], [-0.56, 2.42, -11.523], [-4.548, 6.032, -11.529], [-0.558, 6.032, -11.524], [-6.379, 0.604, -11.384], [-6.378, 4.216, -11.384], [-2.56, 0.604, -11.191], [-2.561, 4.219, -11.191], [-6.402, 1.838, -9.573], [-6.399, 5.449, -9.576], [-0.038, 2.654, -9.584], [-5.102, 2.658, -9.585], [-5.106, 6.273, -9.592], [-0.032, 6.263, -9.587], [-2.57, 6.385, -9.481], [-1.374, 1.852, -9.484], [-2.57, 2.776, -9.478], [-1.371, 5.468, -9.485], [-3.769, 5.47, -9.484], [-3.765, 1.851, -9.48], [-6.404, 0.875, -8.335], [-5.108, 3.622, -8.334], [-0.026, 3.621, -8.339], [-5.116, 0.003, -8.34], [-6.399, 4.492, -8.336], [-0.026, -0.002, -8.339], [-1.3, 0.899, -8.283], [-3.838, 4.525, -8.283], [-3.842, 0.899, -8.281], [-1.296, 4.525, -8.28], [-2.571, 0.024, -8.255], [-2.567, 3.649, -8.253], [-5.127, 2.712, -7.032], [-6.399, 1.804, -7.042], [-7.676, 6.321, -7.035], [-7.672, 2.711, -7.037], [-6.399, 5.421, -7.042], [-5.124, 6.326, -7.036], [-3.853, 1.812, -7.005], [-2.569, 6.324, -6.995], [-3.852, 5.43, -7.004], [-2.569, 2.715, -6.992], [-1.285, 5.433, -7.006], [-1.283, 1.815, -7.008], [-6.39, 4.523, -5.76], [-5.118, 3.62, -5.75], [-7.661, 0.0, -5.753], [-5.116, 0.006, -5.752], [-6.39, 0.908, -5.761], [-7.666, 3.621, -5.756], [-3.832, 0.9, -5.739], [-1.272, 0.905, -5.74], [-3.84, 4.519, -5.741], [-2.55, 0.0, -5.732], [-2.56, 3.62, -5.728], [-1.28, 4.522, -5.745], [-6.387, 5.42, -4.474], [-6.388, 1.81, -4.476], [-5.113, 2.716, -4.473], [-3.834, 1.813, -4.468], [-5.116, 6.327, -4.475], [-7.661, 6.323, -4.473], [-1.276, 1.812, -4.466], [-7.663, 2.717, -4.476], [-3.837, 5.425, -4.468], [-2.555, 6.326, -4.462], [-1.276, 5.422, -4.468], [-2.553, 2.717, -4.462], [-1.278, 4.517, -3.194], [-1.278, 0.903, -3.194], [-6.387, 4.517, -3.194], [-6.387, 0.903, -3.194], [-3.832, 4.517, -3.194], [-3.832, 0.903, -3.194], [0.0, 0.0, -3.194], [0.0, 3.613, -3.194], [-5.11, 0.0, -3.194], [-5.11, 3.613, -3.194], [-2.555, 0.0, -3.194], [-2.555, 3.613, -3.194], [0.0, 6.323, -1.916], [0.0, 2.71, -1.916], [-5.11, 6.323, -1.916], [-5.11, 2.71, -1.916], [-2.555, 6.323, -1.916], [-2.555, 2.71, -1.916], [-6.387, 1.807, -1.916], [-6.387, 5.42, -1.916], [-3.832, 1.807, -1.916], [-3.832, 5.42, -1.916], [-1.278, 1.807, -1.916], [-1.278, 5.42, -1.916], [-6.387, 0.903, -0.639], [-6.387, 4.517, -0.639], [-3.832, 0.903, -0.639], [-3.832, 4.517, -0.639], [-1.278, 0.903, -0.639], [-1.278, 4.517, -0.639], [-5.11, 3.613, -0.639], [-5.11, 7.227, -0.639], [-2.555, 3.613, -0.639], [-2.555, 7.227, -0.639], [0.0, 3.613, -0.639], [0.0, 7.227, -0.639], [-5.11, 2.71, 0.639], [-5.11, 6.323, 0.639], [-2.555, 2.71, 0.639], [-2.555, 6.323, 0.639], [-7.665, 2.71, 0.639], [-7.665, 6.323, 0.639], [-3.832, 5.42, 0.639], [-3.832, 1.807, 0.639], [-1.278, 5.42, 0.639], [-1.278, 1.807, 0.639], [-6.387, 5.42, 0.639], [-6.387, 1.807, 0.639], [-3.832, 4.517, 1.916], [-3.832, 0.903, 1.916], [-1.278, 4.517, 1.916], [-1.278, 0.903, 1.916], [-6.387, 4.517, 1.916], [-6.387, 0.903, 1.916], [-2.555, 0.0, 1.916], [-2.555, 3.613, 1.916], [0.0, 0.0, 1.916], [0.0, 3.613, 1.916], [-5.11, 0.0, 1.916], [-5.11, 3.613, 1.916], [-2.555, 6.323, 3.194], [-2.555, 2.71, 3.194], [0.0, 6.323, 3.194], [0.0, 2.71, 3.194], [-5.11, 6.323, 3.194], [-5.11, 2.71, 3.194], [-1.278, 1.807, 3.194], [-1.278, 5.42, 3.194], [-6.387, 1.807, 3.194], [-6.387, 5.42, 3.194], [-3.832, 1.807, 3.194], [-3.832, 5.42, 3.194], [-3.834, 0.908, 4.465], [-3.838, 4.521, 4.462], [-1.277, 0.911, 4.476], [-2.552, 0.006, 4.464], [-1.28, 4.525, 4.472], [-5.112, 0.002, 4.467], [-6.387, 0.908, 4.473], [-6.392, 4.53, 4.475], [-5.12, 3.622, 4.466], [-2.556, 3.619, 4.469], [-0.002, 3.623, 4.477], [-7.666, 0.004, 4.477], [-3.834, 1.816, 5.732], [-2.552, 2.713, 5.743], [-5.11, 6.326, 5.743], [-3.828, 5.427, 5.73], [-2.55, 6.335, 5.741], [-5.118, 2.714, 5.739], [-1.273, 1.814, 5.755], [-1.278, 5.423, 5.755], [-6.393, 1.81, 5.753], [0.002, 2.716, 5.762], [-6.395, 5.431, 5.756], [-7.673, 6.33, 5.764], [-2.551, 3.625, 7.009], [-5.12, 0.014, 7.005], [-2.552, 0.014, 7.01], [-3.836, 4.525, 6.994], [-3.836, 0.914, 6.997], [-5.121, 3.626, 7.006], [-6.396, 0.907, 7.033], [-7.669, 3.619, 7.044], [-7.67, 0.002, 7.045], [-1.28, 4.523, 7.039], [-1.278, 0.91, 7.038], [-6.394, 4.526, 7.04], [-3.831, 5.461, 8.252], [-3.839, 1.846, 8.256], [-2.559, 6.333, 8.285], [-2.567, 2.712, 8.281], [-5.112, 2.716, 8.282], [-5.106, 6.331, 8.279], [-1.291, 5.43, 8.34], [-6.384, 1.815, 8.336], [-6.379, 5.433, 8.342], [-1.293, 1.819, 8.339], [-7.671, 2.693, 8.341], [-7.669, 6.307, 8.344], [-2.636, 3.668, 9.479], [-2.639, 0.059, 9.481], [-5.038, 3.671, 9.48], [-5.042, 0.054, 9.481], [-3.836, 4.586, 9.474], [-3.843, 0.972, 9.476], [-6.376, 4.472, 9.588], [-1.301, 0.859, 9.585], [-6.376, 0.86, 9.587], [-1.298, 4.469, 9.586], [-0.003, 3.653, 9.579], [-7.671, 0.042, 9.58], [-3.837, 2.427, 11.19], [-3.837, 6.04, 11.19], [-0.002, 2.43, 11.391], [-7.668, 6.043, 11.39], [-5.831, 0.634, 11.524], [-5.83, 4.246, 11.524], [-1.842, 4.247, 11.523], [-1.841, 0.633, 11.523], [-3.836, 4.191, 13.171], [-3.836, 0.578, 13.171], [-1.935, 2.393, 13.282], [-5.738, 6.006, 13.284], [-1.935, 6.006, 13.283], [-5.737, 2.393, 13.285], [-0.004, 4.183, 13.277], [-0.004, 0.57, 13.277], [-1.928, 0.583, 15.262], [-5.744, 0.583, 15.262], [-1.928, 4.197, 15.261], [-5.744, 4.196, 15.263], [-3.836, 2.405, 15.178], [-0.005, 2.389, 15.212], [-3.837, 6.018, 15.178], [-0.004, 6.002, 15.212], [-1.918, 2.395, 17.134], [-5.756, 2.396, 17.134], [-1.918, 6.009, 17.133], [-5.756, 6.009, 17.134], [-3.837, 0.599, 17.133], [-7.669, 0.588, 17.134], [-3.837, 4.212, 17.133], [-7.669, 4.201, 17.133], [-1.928, 0.586, 19.004], [-5.744, 0.586, 19.003], [-1.928, 4.2, 19.004], [-5.744, 4.199, 19.003], [-3.834, 2.407, 19.088], [-0.006, 2.392, 19.055], [-3.834, 6.021, 19.088], [-0.006, 6.005, 19.055]]}}, {"contact_face": "(100)", "contact_strains_percent": [1.6, -4.2], "area_angstrom2": 55.4, "formula": "B96N96Rh40V16", "electron_barrier_eV": 2.87, "hole_barrier_eV": 2.91, "interface_energy_J_per_m2": 3.6, "k_mesh": [6, 4, 1], "largest_force_eV_per_angstrom": 0.341, "relaxation_settled": true, "thickest_mixed_layer_angstrom": 0.0, "contact_atoms": 56, "contact_atoms_over_3.6_angstrom_from_the_semiconductors": 40, "structure_from_the_learned_potential": {"lattice_angstrom": [[5.11, 0.0, 0.0], [0.0, 10.84, 0.0], [-1.283, -1.797, 34.238]], "species": ["Rh", "Rh", "Rh", "Rh", "Rh", "Rh", "Rh", "Rh", "V", "V", "V", "Rh", "Rh", "Rh", "V", "Rh", "N", "N", "N", "B", "N", "B", "B", "B", "N", "B", "B", "N", "N", "B", "N", "N", "N", "B", "B", "B", "N", "B", "B", "N", "N", "N", "N", "B", "B", "N", "N", "N", "B", "B", "B", "B", "B", "N", "B", "N", "N", "N", "B", "B", "N", "B", "B", "N", "B", "B", "B", "B", "N", "B", "B", "N", "N", "N", "N", "N", "N", "N", "N", "N", "N", "N", "B", "B", "B", "B", "B", "B", "N", "N", "N", "N", "N", "N", "B", "B", "B", "B", "B", "B", "N", "N", "N", "N", "N", "N", "B", "B", "B", "B", "B", "B", "N", "N", "N", "N", "N", "N", "B", "B", "B", "B", "B", "B", "N", "N", "N", "N", "N", "N", "B", "B", "B", "B", "B", "B", "N", "N", "N", "N", "N", "N", "B", "B", "B", "B", "B", "B", "N", "B", "N", "N", "N", "B", "B", "B", "N", "N", "B", "B", "N", "N", "N", "N", "B", "B", "N", "B", "B", "B", "N", "B", "B", "B", "B", "B", "B", "N", "N", "N", "N", "B", "N", "N", "B", "N", "N", "B", "B", "B", "B", "N", "N", "N", "B", "N", "N", "B", "B", "N", "B", "B", "N", "B", "B", "N", "N", "N", "Rh", "V", "Rh", "Rh", "Rh", "V", "V", "V", "Rh", "Rh", "Rh", "Rh", "Rh", "Rh", "Rh", "Rh", "V", "V", "V", "V", "Rh", "Rh", "Rh", "Rh", "Rh", "Rh", "Rh", "Rh", "Rh", "Rh", "Rh", "Rh", "V", "V", "V", "V", "Rh", "Rh", "Rh", "Rh"], "cartesian_positions_angstrom": [[1.276, 4.724, -13.391], [3.832, 4.727, -13.395], [1.273, 10.164, -13.258], [3.835, 10.163, -13.258], [3.828, 7.437, -13.258], [1.28, 7.438, -13.254], [1.272, 1.994, -13.2], [3.837, 1.993, -13.206], [2.556, 8.823, -11.54], [5.11, 6.153, -11.512], [2.56, 3.287, -11.496], [5.102, 3.629, -11.389], [2.554, 5.802, -11.384], [5.108, 8.762, -11.355], [-0.002, 0.654, -11.343], [2.551, 0.597, -11.179], [2.56, 9.908, -9.625], [-0.002, 2.566, -9.606], [5.113, 9.977, -9.581], [1.321, 1.8, -9.54], [2.556, 2.69, -9.532], [3.789, 1.796, -9.536], [3.861, 9.123, -9.523], [1.258, 9.125, -9.521], [5.112, 6.266, -9.515], [3.826, 5.481, -9.45], [1.293, 5.486, -9.45], [2.562, 6.27, -9.414], [3.837, 8.143, -8.322], [5.112, 3.559, -8.316], [3.843, 4.458, -8.324], [1.279, 8.139, -8.321], [1.271, 4.461, -8.321], [5.112, 7.25, -8.309], [2.559, 3.6, -8.296], [2.56, 7.266, -8.292], [1.29, 0.876, -8.288], [2.556, -0.013, -8.28], [0.004, 0.021, -8.276], [3.823, 0.873, -8.284], [5.113, 6.325, -7.026], [5.112, 2.687, -7.028], [2.557, 9.923, -7.024], [3.839, 9.03, -7.005], [3.84, 5.409, -7.013], [2.558, 6.324, -7.018], [0.002, 9.937, -7.024], [2.556, 2.707, -7.016], [1.278, 5.41, -7.006], [1.276, 9.032, -7.008], [1.287, 1.8, -6.997], [3.828, 1.801, -6.994], [0.003, 3.606, -5.746], [3.834, 8.12, -5.75], [5.116, 7.227, -5.737], [3.832, 4.51, -5.751], [1.279, 4.509, -5.749], [1.278, 8.128, -5.751], [2.555, 3.607, -5.738], [2.554, 7.223, -5.734], [1.279, 0.9, -5.737], [2.556, -0.006, -5.735], [0.002, -0.003, -5.734], [3.832, 0.898, -5.737], [1.28, 9.027, -4.468], [3.836, 5.421, -4.469], [1.277, 1.804, -4.462], [3.833, 9.028, -4.471], [5.112, 2.705, -4.473], [1.278, 5.421, -4.47], [3.835, 1.807, -4.463], [2.556, 6.318, -4.467], [5.111, 6.322, -4.47], [0.002, 9.929, -4.469], [2.553, 2.702, -4.47], [2.554, 9.932, -4.468], [3.832, 4.517, -3.194], [3.832, 8.13, -3.194], [3.832, 0.903, -3.194], [1.278, 4.517, -3.194], [1.278, 8.13, -3.194], [1.278, 0.903, -3.194], [0.0, 7.227, -3.194], [0.0, 0.0, -3.194], [0.0, 3.613, -3.194], [2.555, 7.227, -3.194], [2.555, 0.0, -3.194], [2.555, 3.613, -3.194], [0.0, 6.323, -1.916], [0.0, 9.936, -1.916], [0.0, 2.71, -1.916], [2.555, 6.323, -1.916], [2.555, 9.936, -1.916], [2.555, 2.71, -1.916], [1.278, 9.033, -1.916], [1.278, 1.807, -1.916], [1.278, 5.42, -1.916], [3.832, 9.033, -1.916], [3.832, 1.807, -1.916], [3.832, 5.42, -1.916], [1.278, 8.13, -0.639], [1.278, 0.903, -0.639], [1.278, 4.517, -0.639], [3.832, 8.13, -0.639], [3.832, 0.903, -0.639], [3.832, 4.517, -0.639], [2.555, 0.0, -0.639], [2.555, 3.613, -0.639], [2.555, 7.227, -0.639], [5.11, 0.0, -0.639], [5.11, 3.613, -0.639], [5.11, 7.227, -0.639], [2.555, 9.936, 0.639], [2.555, 2.71, 0.639], [2.555, 6.323, 0.639], [0.0, 9.936, 0.639], [0.0, 2.71, 0.639], [0.0, 6.323, 0.639], [3.832, 1.807, 0.639], [3.832, 5.42, 0.639], [3.832, 9.033, 0.639], [1.278, 1.807, 0.639], [1.278, 5.42, 0.639], [1.278, 9.033, 0.639], [3.832, 0.903, 1.916], [3.832, 4.517, 1.916], [3.832, 8.13, 1.916], [1.278, 0.903, 1.916], [1.278, 4.517, 1.916], [1.278, 8.13, 1.916], [0.0, 3.613, 1.916], [0.0, 7.227, 1.916], [0.0, 0.0, 1.916], [2.555, 3.613, 1.916], [2.555, 7.227, 1.916], [2.555, 0.0, 1.916], [0.0, 2.71, 3.194], [0.0, 6.323, 3.194], [0.0, 9.936, 3.194], [2.555, 2.71, 3.194], [2.555, 6.323, 3.194], [2.555, 9.936, 3.194], [1.278, 5.42, 3.194], [1.278, 9.033, 3.194], [1.278, 1.807, 3.194], [3.832, 5.42, 3.194], [3.832, 9.033, 3.194], [3.832, 1.807, 3.194], [1.281, 0.9, 4.473], [0.001, 7.23, 4.467], [3.834, 8.13, 4.466], [3.836, 0.903, 4.466], [3.833, 4.516, 4.474], [2.561, 7.227, 4.467], [0.001, 0.003, 4.463], [2.564, 0.004, 4.464], [1.281, 8.124, 4.468], [1.282, 4.516, 4.468], [2.557, 3.618, 4.466], [0.005, 3.619, 4.471], [2.55, 9.934, 5.736], [0.001, 9.934, 5.736], [5.108, 6.322, 5.747], [2.558, 6.324, 5.747], [3.831, 9.034, 5.731], [1.277, 1.806, 5.745], [2.552, 2.714, 5.746], [3.833, 5.418, 5.744], [1.277, 9.03, 5.731], [1.28, 5.418, 5.737], [5.108, 2.713, 5.754], [3.83, 1.804, 5.74], [2.55, -0.006, 6.995], [0.006, -0.007, 6.995], [-0.004, 7.23, 7.001], [2.555, 7.229, 7.004], [2.552, 3.604, 7.011], [1.276, 0.894, 7.017], [1.276, 4.52, 7.02], [3.828, 4.51, 7.024], [3.83, 8.129, 7.017], [5.108, 3.608, 7.015], [1.274, 8.123, 7.02], [3.833, 0.88, 7.021], [3.829, 9.058, 8.266], [0.006, 9.904, 8.277], [2.539, 9.904, 8.28], [1.272, 9.027, 8.272], [1.275, 5.465, 8.291], [1.274, 1.786, 8.297], [3.828, 5.444, 8.302], [5.103, 6.339, 8.312], [2.554, 6.34, 8.316], [2.555, 2.651, 8.322], [3.827, 1.755, 8.307], [5.1, 2.65, 8.324], [1.273, 4.473, 9.414], [2.538, 3.684, 9.445], [0.009, 3.684, 9.447], [3.828, 4.466, 9.512], [2.578, 7.322, 9.518], [5.078, 7.322, 9.515], [1.272, 0.877, 9.534], [0.035, -0.014, 9.532], [2.509, -0.014, 9.535], [3.827, 0.763, 9.601], [3.828, 8.185, 9.579], [1.272, 8.11, 9.616], [1.273, 9.635, 11.177], [3.833, 9.69, 11.339], [3.829, 6.966, 11.351], [1.272, 4.008, 11.383], [3.826, 1.827, 11.388], [1.273, 1.493, 11.498], [3.827, 4.353, 11.51], [1.273, 7.027, 11.537], [2.555, 0.192, 13.2], [5.1, 0.195, 13.201], [-0.003, 5.64, 13.252], [2.545, 5.638, 13.253], [2.549, 8.362, 13.257], [5.098, 8.367, 13.259], [2.549, 2.926, 13.39], [-0.006, 2.927, 13.391], [1.274, 7.002, 15.224], [3.829, 4.262, 15.256], [1.274, 1.57, 15.21], [3.83, 9.697, 15.27], [3.826, 6.997, 15.182], [1.271, 4.334, 15.229], [3.827, 1.49, 15.204], [1.272, 9.721, 15.163], [2.547, 8.351, 17.119], [-0.008, 5.658, 17.118], [2.549, 2.911, 17.118], [-0.002, 0.194, 17.118], [2.551, 5.658, 17.119], [-0.006, 2.911, 17.118], [2.547, 0.194, 17.119], [-0.003, 8.35, 17.119], [1.273, 7.004, 19.011], [3.828, 4.259, 18.978], [1.274, 1.577, 19.023], [3.83, 9.695, 18.965], [3.827, 6.998, 19.054], [1.27, 4.332, 19.006], [3.827, 1.49, 19.031], [1.272, 9.721, 19.075]]}, "structure_relaxed_in_r2scan": {"lattice_angstrom": [[5.11, 0.0, 0.0], [0.0, 10.84, 0.0], [-1.279, -1.822, 34.274]], "species": ["Rh", "Rh", "Rh", "Rh", "Rh", "Rh", "Rh", "Rh", "V", "V", "V", "Rh", "Rh", "Rh", "V", "Rh", "N", "N", "N", "B", "N", "B", "B", "B", "N", "B", "B", "N", "N", "B", "N", "N", "N", "B", "B", "B", "N", "B", "B", "N", "N", "N", "N", "B", "B", "N", "N", "N", "B", "B", "B", "B", "B", "N", "B", "N", "N", "N", "B", "B", "N", "B", "B", "N", "B", "B", "B", "B", "N", "B", "B", "N", "N", "N", "N", "N", "N", "N", "N", "N", "N", "N", "B", "B", "B", "B", "B", "B", "N", "N", "N", "N", "N", "N", "B", "B", "B", "B", "B", "B", "N", "N", "N", "N", "N", "N", "B", "B", "B", "B", "B", "B", "N", "N", "N", "N", "N", "N", "B", "B", "B", "B", "B", "B", "N", "N", "N", "N", "N", "N", "B", "B", "B", "B", "B", "B", "N", "N", "N", "N", "N", "N", "B", "B", "B", "B", "B", "B", "N", "B", "N", "N", "N", "B", "B", "B", "N", "N", "B", "B", "N", "N", "N", "N", "B", "B", "N", "B", "B", "B", "N", "B", "B", "B", "B", "B", "B", "N", "N", "N", "N", "B", "N", "N", "B", "N", "N", "B", "B", "B", "B", "N", "N", "N", "B", "N", "N", "B", "B", "N", "B", "B", "N", "B", "B", "N", "N", "N", "Rh", "V", "Rh", "Rh", "Rh", "V", "V", "V", "Rh", "Rh", "Rh", "Rh", "Rh", "Rh", "Rh", "Rh", "V", "V", "V", "V", "Rh", "Rh", "Rh", "Rh", "Rh", "Rh", "Rh", "Rh", "Rh", "Rh", "Rh", "Rh", "V", "V", "V", "V", "Rh", "Rh", "Rh", "Rh"], "cartesian_positions_angstrom": [[1.271, 4.749, -13.411], [3.837, 4.749, -13.411], [1.272, 10.196, -13.273], [3.835, 10.195, -13.274], [3.824, 7.461, -13.246], [1.284, 7.461, -13.246], [1.272, 2.031, -13.203], [3.835, 2.03, -13.204], [2.554, 8.885, -11.57], [5.109, 6.217, -11.477], [2.554, 3.33, -11.482], [5.108, 3.658, -11.377], [2.554, 5.815, -11.383], [5.109, 8.79, -11.362], [-0.001, 0.723, -11.422], [2.554, 0.633, -11.223], [2.555, 9.898, -9.641], [-0.001, 2.596, -9.579], [5.108, 9.999, -9.581], [1.325, 1.819, -9.55], [2.555, 2.719, -9.534], [3.784, 1.817, -9.549], [3.874, 9.128, -9.511], [1.235, 9.129, -9.51], [5.107, 6.28, -9.5], [3.82, 5.484, -9.448], [1.286, 5.486, -9.446], [2.555, 6.28, -9.416], [3.841, 8.158, -8.312], [5.108, 3.573, -8.323], [3.841, 4.473, -8.308], [1.27, 8.151, -8.312], [1.269, 4.471, -8.307], [5.108, 7.252, -8.313], [2.555, 3.612, -8.304], [2.558, 7.28, -8.305], [1.293, 0.887, -8.293], [2.554, 0.003, -8.291], [0.0, 0.044, -8.291], [3.817, 0.886, -8.292], [5.113, 6.321, -7.028], [5.111, 2.692, -7.028], [2.554, 9.929, -7.027], [3.839, 9.042, -7.008], [3.837, 5.417, -7.02], [2.554, 6.323, -7.022], [0.002, 9.945, -7.021], [2.553, 2.707, -7.017], [1.274, 5.412, -7.016], [1.272, 9.038, -7.01], [1.283, 1.803, -7.007], [3.825, 1.805, -7.007], [-0.001, 3.61, -5.753], [3.833, 8.126, -5.742], [5.112, 7.224, -5.754], [3.831, 4.517, -5.747], [1.278, 4.514, -5.742], [1.277, 8.127, -5.743], [2.555, 3.61, -5.748], [2.554, 7.221, -5.748], [1.278, 0.899, -5.738], [2.554, 0.003, -5.744], [-0.001, 0.006, -5.741], [3.829, 0.901, -5.736], [1.276, 9.03, -4.467], [3.832, 5.42, -4.466], [1.277, 1.812, -4.468], [3.831, 9.035, -4.467], [5.11, 2.715, -4.473], [1.278, 5.419, -4.464], [3.83, 1.814, -4.465], [2.554, 6.322, -4.471], [5.111, 6.323, -4.475], [0.001, 9.936, -4.472], [2.552, 2.717, -4.471], [2.551, 9.936, -4.475], [3.832, 4.517, -3.194], [3.832, 8.13, -3.194], [3.832, 0.903, -3.194], [1.278, 4.517, -3.194], [1.278, 8.13, -3.194], [1.278, 0.903, -3.194], [0.0, 7.227, -3.194], [0.0, 0.0, -3.194], [0.0, 3.613, -3.194], [2.555, 7.227, -3.194], [2.555, 0.0, -3.194], [2.555, 3.613, -3.194], [0.0, 6.323, -1.916], [0.0, 9.936, -1.916], [0.0, 2.71, -1.916], [2.555, 6.323, -1.916], [2.555, 9.936, -1.916], [2.555, 2.71, -1.916], [1.278, 9.033, -1.916], [1.278, 1.807, -1.916], [1.278, 5.42, -1.916], [3.832, 9.033, -1.916], [3.832, 1.807, -1.916], [3.832, 5.42, -1.916], [1.278, 8.13, -0.639], [1.278, 0.903, -0.639], [1.278, 4.517, -0.639], [3.832, 8.13, -0.639], [3.832, 0.903, -0.639], [3.832, 4.517, -0.639], [2.555, 0.0, -0.639], [2.555, 3.613, -0.639], [2.555, 7.227, -0.639], [5.11, 0.0, -0.639], [5.11, 3.613, -0.639], [5.11, 7.227, -0.639], [2.555, 9.936, 0.639], [2.555, 2.71, 0.639], [2.555, 6.323, 0.639], [0.0, 9.936, 0.639], [0.0, 2.71, 0.639], [0.0, 6.323, 0.639], [3.832, 1.807, 0.639], [3.832, 5.42, 0.639], [3.832, 9.033, 0.639], [1.278, 1.807, 0.639], [1.278, 5.42, 0.639], [1.278, 9.033, 0.639], [3.832, 0.903, 1.916], [3.832, 4.517, 1.916], [3.832, 8.13, 1.916], [1.278, 0.903, 1.916], [1.278, 4.517, 1.916], [1.278, 8.13, 1.916], [0.0, 3.613, 1.916], [0.0, 7.227, 1.916], [0.0, 0.0, 1.916], [2.555, 3.613, 1.916], [2.555, 7.227, 1.916], [2.555, 0.0, 1.916], [0.0, 2.71, 3.194], [0.0, 6.323, 3.194], [0.0, 9.936, 3.194], [2.555, 2.71, 3.194], [2.555, 6.323, 3.194], [2.555, 9.936, 3.194], [1.278, 5.42, 3.194], [1.278, 9.033, 3.194], [1.278, 1.807, 3.194], [3.832, 5.42, 3.194], [3.832, 9.033, 3.194], [3.832, 1.807, 3.194], [1.281, 0.904, 4.466], [0.001, 7.22, 4.471], [3.834, 8.124, 4.468], [3.837, 0.902, 4.468], [3.836, 4.514, 4.47], [2.555, 7.223, 4.471], [0.005, 0.001, 4.467], [2.558, 0.002, 4.468], [1.276, 8.124, 4.469], [1.281, 4.515, 4.466], [2.557, 3.613, 4.468], [0.004, 3.613, 4.468], [2.56, 9.931, 5.74], [0.009, 9.93, 5.739], [5.115, 6.32, 5.751], [2.557, 6.322, 5.751], [3.839, 9.031, 5.741], [1.28, 1.802, 5.744], [2.556, 2.708, 5.746], [3.835, 5.416, 5.749], [1.284, 9.03, 5.739], [1.281, 5.413, 5.742], [5.112, 2.707, 5.747], [3.833, 1.802, 5.747], [2.55, -0.001, 7.009], [0.006, -0.005, 7.012], [-0.007, 7.235, 7.015], [2.558, 7.236, 7.017], [2.555, 3.612, 7.018], [1.276, 0.898, 7.015], [1.272, 4.521, 7.018], [3.832, 4.517, 7.026], [3.83, 8.136, 7.026], [5.104, 3.607, 7.022], [1.276, 8.126, 7.028], [3.834, 0.885, 7.022], [3.828, 9.068, 8.296], [0.013, 9.91, 8.291], [2.535, 9.913, 8.288], [1.275, 9.028, 8.294], [1.28, 5.466, 8.308], [1.276, 1.797, 8.305], [3.834, 5.439, 8.315], [5.104, 6.342, 8.312], [2.565, 6.343, 8.313], [2.562, 2.657, 8.303], [3.831, 1.757, 8.324], [5.1, 2.655, 8.306], [1.276, 4.464, 9.417], [2.543, 3.669, 9.445], [0.011, 3.666, 9.447], [3.834, 4.462, 9.498], [2.594, 7.314, 9.512], [5.07, 7.314, 9.511], [1.277, 0.908, 9.536], [0.049, 0.007, 9.546], [2.506, 0.008, 9.546], [3.832, 0.782, 9.581], [3.832, 8.178, 9.582], [1.277, 8.085, 9.643], [1.276, 9.658, 11.222], [3.831, 9.742, 11.419], [3.832, 6.972, 11.362], [1.276, 4.0, 11.384], [3.831, 1.841, 11.376], [1.277, 1.514, 11.483], [3.832, 4.397, 11.476], [1.276, 7.067, 11.57], [2.558, 0.212, 13.203], [5.105, 0.212, 13.203], [0.006, 5.643, 13.245], [2.546, 5.642, 13.245], [2.557, 8.376, 13.272], [5.104, 8.378, 13.272], [2.559, 2.929, 13.41], [-0.007, 2.93, 13.41], [1.276, 7.006, 15.263], [3.831, 4.273, 15.253], [1.276, 1.606, 15.239], [3.831, 9.704, 15.289], [3.83, 7.007, 15.188], [1.276, 4.333, 15.242], [3.831, 1.503, 15.224], [1.276, 9.731, 15.173], [2.551, 8.359, 17.136], [-0.004, 5.671, 17.136], [2.554, 2.92, 17.136], [0.0, 0.193, 17.136], [2.555, 5.672, 17.136], [-0.003, 2.92, 17.136], [2.55, 0.193, 17.136], [-0.0, 8.359, 17.136], [1.276, 7.007, 19.009], [3.83, 4.269, 19.02], [1.276, 1.607, 19.032], [3.831, 9.702, 18.983], [3.83, 7.005, 19.084], [1.275, 4.332, 19.03], [3.83, 1.501, 19.048], [1.275, 9.729, 19.099]]}}], "notes_on_the_results": {"notes": ["the search could add or remove atoms at the chemical potentials given, as if from a reservoir, and the interface energy includes what that gained; had the two crystals been their only source, with pure elements left over, the same cells would give 3.98 J/m², or less if those elements reacted in turn"]}, "run_times": ["structure search with the learned potential PET-MAD, 4 runs (164 to 248 atoms): 1,074 to 1,369 s each on 16 vCPUs (AMD EPYC, Intel Xeon).", "r²SCAN relaxation in our DFT code, 2 runs (248 atoms): 354 to 584 s each on 16 vCPUs (AMD EPYC).", "r²SCAN single point in our DFT code (248 atoms): 2,709 s on 16 vCPUs (Intel Xeon).", "r²SCAN single point in our DFT code (248 atoms): 439 s on 16 vCPUs (Intel Xeon)."]}